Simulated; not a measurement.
{"formula": "CrGeOS", "space_group": "R3m", "property": "altermagnetism and spin splitting", "method": {"name": "r²SCAN+rVV10", "program": "dft", "known_error": "Its classing of a given order agreed with a second analysis for all 137 antiferromagnets in our tests, so it is as sure as the calculated order and structure."}, "notes": ["These values belong to the calculated collinear order, which may well not be the real one, and another order would have others.", "The remaining notes are on the crystal's structure and ground state.", "Without a U, r²SCAN+rVV10 can turn an insulating sulfide or selenide with moments into a metal, as r²SCAN did GaV₄S₈ in our tests, though most such metals had no gap in HSE06 either.", "r²SCAN+rVV10 can give a metal moments that are too large, or that the real one lacks, and can choose the wrong order."], "caution": "The crystal's structure or ground state is in some doubt; see the notes after the results.", "structure": {"cell": {"a": 3.013, "c": 22.995}, "sites": [["Cr", "3a", 0, 0, 0], ["Ge", "3a", 0, 0, 0.4673], ["O", "3a", 0, 0, 0.3862], ["S", "3a", 0, 0, 0.2685]], "relaxed_in": "r²SCAN+rVV10", "starting_structure": "a calculated one from the Alexandria database"}, "values": {"is_altermagnet": false, "largest_spin_moment_within_a_sphere_μB": 2.28}, "ground_state": {"method": "r²SCAN+rVV10", "program": "dft", "energy_above_hull_meV_per_atom": 426, "magnetic_order": "antiferromagnetic"}, "notes_on_the_results": {"notes": ["In the calculated order, spins are opposed in 2/3 of the Cr–Cr pairs at 3.01 Å. The real crystal's pattern can be another.", "It isn't an altermagnet, since a translation takes one spin's atoms to the other's, which makes the two spins' bands the same at every k-point. None of the orders that were searched is one.", "The remaining notes are on the crystal's structure and ground state.", "Another structure of this formula, one from Alexandria in space group Cm, lies 40 meV per atom below the crystal.", "A non-collinear magnetic order, of which none was calculated, is likely to be lower.", "In its magnetic order, a distortion strains the crystal by up to 1.5% and shifts atoms by up to 0.05 Å, which is averaged out in the structure that is given."]}}